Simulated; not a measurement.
{"conductor": "NiAl (CsCl type)", "boundary": "Σ7 (321)[-111] symmetric tilt boundary", "disorientation_deg": 38.2, "guest": "Ru in place of Ni", "series": ["The resistance that guests add to the Σ7 (321)[-111] symmetric tilt boundary of NiAl (CsCl type)", "The resistance that Ru adds to conductors' grain boundaries"], "method": "Landauer transmission at zero bias between two semi-infinite perfect crystals, from plane-wave PAW DFT in our DFT code, in r²SCAN, PBEsol and LAK (the meta-GGA of Lebeda, Aschebrock and Kümmel), all on one structure. The junction's potential comes from a slab of 132 atoms, with about 15 Å or more of each crystal, k-points that span 38 Å or more, a Gaussian smearing of 0.1 eV and no search for lower electronic states. Each crystal's potential comes from a bulk run of its own. The plane waves fade out smoothly around 480 eV in r²SCAN, 360 eV in PBEsol and 570 eV in LAK. The conductance per area, G, is averaged over the electrons' energies at 300 K, with the atoms at rest, and is summed over 525 inequivalent k-points in r²SCAN, which the program refined. With G₁ and G₂ the perfect crystals' ballistic conductances, the specific resistance is 1/G − (1/G₁ + 1/G₂)/2, a formula that takes the arriving electrons' directions to be randomised. 1 fΩ m² is 10⁻¹⁵ Ω m². Those sizes and methods are of the cell with 3.26 guests per nm². The clean boundary has the same cutoffs, in its own repeat.", "structure_found_by": "The clean boundary is flat, ordered and at 0 K. 787 trials on interatomic potentials, ranked by the learned potential PET-MAD, proposed its forms, at the crystal's own composition. r²SCAN relaxed the best in a periodic bicrystal, whose boundaries are about 13 Å apart, and this is the lowest that ended soundly, or the simplest that ties with it. It was then set between two perfect crystals at r²SCAN's lattice, which were held at the offset of that bicrystal's grains, and r²SCAN relaxed the 20 Å between them again, in a slab with about 7 Å or more of each. At 1.09 guests per nm², a learned potential proposed the guest's sites, r²SCAN relaxed 9 of them, and the lowest sound one was taken. Each denser cell starts from that site in a smaller repeat, with no new search, so it needn't be the lowest form at its coverage, and whether it would form wasn't calculated. Every cell was relaxed as a bicrystal with guests at one of its two boundaries, whose grains could part and slide, and then between perfect crystals as the clean one was. The guests are an ordered array, and not a random one. The dilute guest had no moment over 0.1 μB, so no cell has spin.", "tests": "On 15 ordered grain boundaries in 11 conductors, 25 Å of each crystal in the slab changed the resistance by at most 0.5%. Relaxing a region about 10 Å thicker around each of those boundaries changed its resistance by at most 2%. As a second code, SIESTA with TBtrans repeated 200 of our smaller ordered boundaries in PBEsol, on the same structures and by the same formula. Of those, 95 had a guest, and 183 were drawn at random. It gave no result on 2 more. Our DFT code's whole resistance differed from SIESTA's by a median 1.3%, and by at most 20%. In seven null tests, in which the guest was the host's own atom in a shaken supercell, the resistance came within 1.5% of the clean boundary's, and our margin for a real change is twice that. Without the refined run, what the guests add in the main method moved by a median 0.2% of the clean boundary's resistance, and by at most 3%, in 51 cells of 19 cases. A null test at copper's coherent twin was then 3.6% off, so without that run the margin is 7% at a boundary that reflects under a tenth.", "lab_check": "We found no usable measurement of what a known amount of an impurity adds to a boundary's resistance. On elemental metals' clean boundaries this method missed its lab check, as in earlier studies, since real polycrystals resisted up to several times as much.", "the_dilute_site": {"about": "In r²SCAN, PBEsol and RPBE, on r²SCAN's structures, scaled to each method's lattice, at a fixed length and at 0 K. A negative energy favours the boundary over the guest's lowest such site in the bulk. In 20 tests, twice the area moved such an energy by about 0.04 eV on average (3 to 6% of the mean size), and by 0.2 eV at most. The lab check above isn't of these energies.", "sort": "in place of Ni", "distance_from_the_boundary's_plane_A": 1.78, "segregation_energy_eV": {"r²SCAN": -0.16, "PBEsol": -0.13, "RPBE": -0.08}}, "by_coverage": [{"guests_per_nm2": 1.09, "guests'_spacing_along_their_rows_and_between_those_A": [9.1, 10.1], "doubts": ["Some of these results are doubtful; see the notes after them."], "results": {"r²SCAN": {"specific_resistance_fOhm_m2": 0.839, "conductance_per_fOhm_m2": 0.5562, "perfect_crystal's_ballistic_conductance_per_fOhm_m2": 1.04, "percent_of_channels_reflected": 46.7, "program's_estimate_of_the_k_sum's_error_in_the_conductance_percent": 0.8}, "PBEsol": {"specific_resistance_fOhm_m2": 0.806, "conductance_per_fOhm_m2": 0.5683, "perfect_crystal's_ballistic_conductance_per_fOhm_m2": 1.05, "percent_of_channels_reflected": 45.8, "program's_estimate_of_the_k_sum's_error_in_the_conductance_percent": 0.7}, "LAK": {"specific_resistance_fOhm_m2": 0.895, "conductance_per_fOhm_m2": 0.5394, "perfect_crystal's_ballistic_conductance_per_fOhm_m2": 1.04, "percent_of_channels_reflected": 48.3, "program's_estimate_of_the_k_sum's_error_in_the_conductance_percent": 0.8}}, "clean_boundary's_specific_resistance_fOhm_m2": {"r²SCAN": 0.739, "PBEsol": 0.709, "LAK": 0.79}, "added_resistance_fOhm_m2": {"r²SCAN": 0.1, "PBEsol": 0.097, "LAK": 0.104}, "added_as_percent_of_the_clean": {"r²SCAN": 13, "PBEsol": 14, "LAK": 13}, "agreement": "All 3 methods with a value have it raise the resistance, by 13% to 14%.", "in_r²SCAN": {"guest's_neighbours_within_1.25_times_its_shortest_bonds_A": {"Al": [2.45, 2.51, 2.53, 2.53, 2.55, 2.64, 2.67, 2.95], "Ni": [2.78, 2.87, 2.93, 2.97, 3.08]}, "widening_over_the_clean_boundary_A": 0.01, "grains'_slide_from_the_start_A": 0.01, "largest_change_in_a_distance_under_3.5_A_from_the_start_A": 0.04, "guest's_Bader_charge_e": -2.51}, "notes_on_the_results": {"doubts": ["In r²SCAN and PBEsol and LAK this cell or the clean one lacks the second, refined self-consistent run, so their difference is less sure."]}}, {"guests_per_nm2": 3.26, "guests'_spacing_along_their_rows_and_between_those_A": [5.0, 6.2], "doubts": ["Some of these results are doubtful; see the notes after them."], "results": {"r²SCAN": {"specific_resistance_fOhm_m2": 0.959, "conductance_per_fOhm_m2": 0.522, "perfect_crystal's_ballistic_conductance_per_fOhm_m2": 1.05, "percent_of_channels_reflected": 50.1, "program's_estimate_of_the_k_sum's_error_in_the_conductance_percent": 0.7}, "PBEsol": {"specific_resistance_fOhm_m2": 0.923, "conductance_per_fOhm_m2": 0.5331, "perfect_crystal's_ballistic_conductance_per_fOhm_m2": 1.05, "percent_of_channels_reflected": 49.2, "program's_estimate_of_the_k_sum's_error_in_the_conductance_percent": 0.7}, "LAK": {"specific_resistance_fOhm_m2": 1.01, "conductance_per_fOhm_m2": 0.5073, "perfect_crystal's_ballistic_conductance_per_fOhm_m2": 1.04, "percent_of_channels_reflected": 51.4, "program's_estimate_of_the_k_sum's_error_in_the_conductance_percent": 0.7}}, "clean_boundary's_specific_resistance_fOhm_m2": {"r²SCAN": 0.739, "PBEsol": 0.709, "LAK": 0.79}, "added_resistance_fOhm_m2": {"r²SCAN": 0.22, "PBEsol": 0.214, "LAK": 0.222}, "added_as_percent_of_the_clean": {"r²SCAN": 30, "PBEsol": 30, "LAK": 28}, "agreement": "All 3 methods with a value have it raise the resistance, by 28% to 30%.", "in_r²SCAN": {"guest's_neighbours_within_1.25_times_its_shortest_bonds_A": {"Al": [2.44, 2.46, 2.5, 2.51, 2.54, 2.64, 2.68, 2.96], "Ni": [2.77, 2.85, 2.89, 3.01, 3.05]}, "widening_over_the_clean_boundary_A": 0.01, "grains'_slide_from_the_start_A": 0.08, "largest_change_in_a_distance_under_3.5_A_from_the_start_A": 0.08, "guest's_Bader_charge_e": -2.62}, "notes_on_the_results": {"doubts": ["In r²SCAN and PBEsol and LAK this cell or the clean one lacks the second, refined self-consistent run, so their difference is less sure."]}}], "the_boundary": {"about": "In r²SCAN, for the clean boundary in the periodic bicrystal. A bond joins unlike atoms within 3.1 Å. An atom is disturbed if its neighbours lie, as a root mean square, over a tenth of the shortest bond from their places in either grain.", "lattice_constants_A": [2.864, 2.864, 2.864], "energy_J_m2": 1.101, "excess_volume_A3_per_A2": 0.23, "repeat's_area_A2": 30.7, "the_boundary's_plane_is": "no mirror or glide plane", "disturbed_atoms_per_nm2": 52.1, "net_bonds_missing_per_nm2": 16.3, "shortest_distances_A": {"bicrystal": {"Al–Al": 2.64, "Al–Ni": 2.34, "Ni–Ni": 2.56}, "bulk": {"Al–Al": 2.86, "Al–Ni": 2.48, "Ni–Ni": 2.86}}}, "structure_at_3.26_guests_per_nm2": {"guest's_place_among_the_atoms_between_counted_from_0": 21, "repeat_in_the_plane_A": [[4.9602, 0.0, 0.0], [1.6534, 6.1864, 0.0]], "lower_crystal": {"fills_the_heights_below_A": 3.182, "vectors_A": [[-4.9602, 0.0, 0.0], [-1.6534, -6.1864, 0.0], [1.6534, 2.2094, 0.7654]], "atoms_A": [["Ni", 4.867, 4.341, 6.627], ["Al", 5.693, 4.783, 8.923]]}, "atoms_between_A": [["Al", 2.386, 1.69, 3.565], ["Ni", 4.867, 1.69, 3.568], ["Al", 4.044, 3.903, 4.335], ["Ni", 1.569, 3.897, 4.328], ["Al", 5.683, 6.109, 5.091], ["Ni", 3.202, 6.108, 5.089], ["Al", 0.723, 2.138, 5.864], ["Ni", 3.205, 2.149, 5.856], ["Ni", 4.859, 4.353, 6.638], ["Al", 2.382, 4.348, 6.643], ["Al", 2.359, 0.368, 7.373], ["Ni", 4.827, 0.361, 7.376], ["Ni", 1.549, 2.585, 8.156], ["Al", 4.026, 2.576, 8.161], ["Al", 5.722, 4.806, 8.957], ["Ni", 3.238, 4.789, 8.975], ["Al", 0.681, 0.797, 9.624], ["Ni", 3.136, 0.745, 9.659], ["Al", 2.414, 3.055, 10.427], ["Ni", 4.907, 3.105, 10.432], ["Al", 4.074, 5.216, 11.469], ["Ru", 1.61, 5.235, 11.464], ["Al", 4.026, 1.303, 11.759], ["Ni", 1.542, 1.301, 11.778], ["Ni", 3.188, 3.262, 12.785], ["Al", 5.648, 3.318, 12.789], ["Ni", 4.985, 1.145, 13.889], ["Al", 2.501, 1.116, 13.909], ["Al", 2.477, 5.041, 14.283], ["Ni", 4.971, 5.008, 14.476], ["Ni", 3.469, 2.889, 15.318], ["Al", 0.944, 2.837, 15.396], ["Ni", 1.651, 0.551, 16.043], ["Al", 4.152, 0.603, 16.071], ["Ni", 1.751, 4.613, 16.768], ["Al", 4.215, 4.607, 16.823], ["Al", 2.548, 2.383, 17.573], ["Ni", 5.013, 2.387, 17.608], ["Ni", 3.346, 0.176, 18.352], ["Al", 0.873, 0.174, 18.359], ["Al", 5.851, 4.163, 19.103], ["Ni", 3.365, 4.158, 19.12], ["Ni", 1.702, 1.958, 19.865], ["Al", 4.185, 1.943, 19.888], ["Al", 4.192, 5.924, 20.646], ["Ni", 1.713, 5.914, 20.656], ["Al", 2.545, 3.707, 21.411], ["Ni", 5.029, 3.708, 21.416], ["Al", 0.894, 1.5, 22.174], ["Ni", 3.376, 1.499, 22.182], ["Al", 5.85, 5.477, 22.945], ["Ni", 3.369, 5.476, 22.937]], "upper_crystal": {"fills_the_heights_above_A": 23.325, "vectors_A": [[4.9602, 0.0, 0.0], [1.6534, 6.1864, 0.0], [-1.6534, -2.2094, 0.7654]], "atoms_A": [["Ni", 1.717, 1.943, 19.881], ["Al", 0.89, 1.501, 22.177]]}}, "run_times": ["r²SCAN relaxation between two leads, in our DFT code (88 atoms): 15 s on one H200.", "r²SCAN relaxation of a bicrystal and its third vector, in our DFT code (204 atoms): 16 s on one H100.", "r²SCAN relaxation of a bicrystal and its third vector, in our DFT code (204 atoms): 167 s on 32 vCPUs (AMD EPYC 9755).", "r²SCAN relaxation between two leads, in our DFT code, 2 runs (88 to 264 atoms): 15 to 30 s each on one H100.", "r²SCAN transmission in our DFT code, 2 runs (132 to 396 atoms): 82 to 329 s each on one H100.", "PBEsol transmission in our DFT code, 2 runs (132 to 396 atoms): 60 to 283 s each on one H100.", "LAK transmission in our DFT code, 2 runs (132 to 396 atoms): 83 to 872 s each on one H100.", "r²SCAN transmission in our DFT code (132 atoms): 1,611 s on 32 vCPUs (AMD EPYC 9755).", "PBEsol transmission in our DFT code (132 atoms): 556 s on 32 vCPUs (AMD EPYC).", "LAK transmission in our DFT code (132 atoms): 3,815 s on 32 vCPUs (AMD EPYC 9755).", "r²SCAN relaxation of a bicrystal and its third vector, in our DFT code, 2 runs (68 atoms): 63 to 216 s each on 16 vCPUs (AMD EPYC, Intel Xeon)."]}